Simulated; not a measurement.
{"formula": "SiAsS3", "space_group": "C2/m", "property": "Bader charges", "method": {"name": "r²SCAN+rVV10, with Bader's analysis of the density", "program": "our DFT code", "known_error": "In our tests on over 100 crystals, our DFT code's and VASP's mean charges of an element differed by 0.01 e in the median, and by about 0.3 e at most, in perchlorates, where our DFT code's match a calculation with all the electrons."}, "notes": ["Sites are numbered by element in the order of the structure's list, and are given only where an element's atoms differ by 0.05 e or more.", "A Bader charge is not an oxidation state: in a salt it's usually smaller, and in an alloy it also counts how the atoms share the space.", "Our own script averages the atoms' charges, and gives any maximum of the density on a bond between two like atoms of a non-metal or metalloid to those atoms.", "The remaining notes are on the crystal's structure and ground state.", "The gap in r²SCAN+rVV10 is typically 20 to 30% too narrow, by our tests."], "values": {"mean_charges_e": {"Si": 2.64, "As": 0.67, "S": -1.1}, "charges_of_unlike_sites_e": {"S1": -0.98, "S2": -1.02, "S3": -1.3}, "mean_basin_volumes_Å3": {"Si": 6.1, "As": 18.2, "S": 29.1}}, "structure": {"cell": {"a": 13.518, "b": 3.459, "c": 9.608, "beta": 96.92}, "sites": [["Si", "4i", 0.0934, 0, 0.3086], ["As", "4i", 0.4088, 0, 0.0438], ["S", "4i", 0.0616, 0, 0.7626], ["S", "4i", 0.1726, 0, 0.1316], ["S", "4i", 0.3669, 0, 0.5594]], "relaxed_in": "r²SCAN+rVV10", "starting_structure": "a calculated one from the Alexandria database"}, "ground_state": {"method": "r²SCAN+rVV10", "program": "our DFT code", "energy_above_hull_meV_per_atom": 97, "magnetic_order": "none"}, "run_times": {"this_property": ["Our DFT code, r²SCAN+rVV10 single point with Bader charges (10 atoms, 180 k-points): 8 s on 16 vCPUs (AMD EPYC)."]}}